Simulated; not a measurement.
{"formula": "CaMg4In2", "space_group": "P4_2/mnm", "property": "plasma frequency and Fermi velocity", "method": {"name": "r²SCAN", "program": "The DFT code and BoltzTraP2 26.3.1", "known_error": "In our tests on 28 metals, its plasma frequencies missed the measured ones by 13% in the median and were mostly too high, most of all in the magnets Fe and FeSn, at 1.7 and 2.6 times the measured."}, "notes": ["BoltzTraP2 interpolated the bands from 1008 irreducible k-points. The sums over the Fermi surface are at 300 K, without spin–orbit coupling. The plasma frequency is Drude's, unscreened. All electrons are taken to have one mean free path λ, which isn't calculated. Correlations that make electrons heavier are left out."], "structure": {"cell": {"a": 8.598, "c": 4.764}, "sites": [["Ca", "2a", 0, 0, 0], ["Mg", "8i", 0.1508, 0.5995, 0], ["In", "4f", 0.2858, 0.2858, 0]], "relaxed_in": "r²SCAN", "starting_structure": "a calculated one from the Alexandria database"}, "values": {"plasma_frequency_eV": 3.5, "rms_fermi_velocity_1e5_m_per_s": 5.73, "resistivity_times_mean_free_path_1e-16_ohm_m2": 24.4, "lowest_plasma_frequency_eV": 3.35, "highest_plasma_frequency_eV": 3.8, "resistivity_times_mean_free_path_along_best_axis_1e-16_ohm_m2": 21.9, "resistivity_times_mean_free_path_along_worst_axis_1e-16_ohm_m2": 25.9}, "ground_state": {"method": "r²SCAN", "program": "dft", "energy_above_hull_meV_per_atom": 22, "magnetic_order": "none"}, "notes_on_the_results": {"notes": ["The plasma frequency is 3.35 eV in the ab plane and 3.80 along c, with a root mean square of 3.50. On their own k-mesh, these sums have 0.36 states per eV and atom at the Fermi level.", "The resistivity times λ is 25.9 × 10⁻¹⁶ Ω m² in the ab plane and 21.9 along c, with a harmonic mean of 24.4."]}, "run_times": {"this_property": ["r²SCAN single point with band energies, 9 runs (14 atoms, 128 k-points): from 9 s (bands at 36 k-points) to 41 s (bands at 1,008 k-points) on 16 vCPUs (AMD EPYC), summing to 3.2 min.", "BoltzTraP2, band interpolation and Boltzmann transport, 5 runs (14 atoms, 12 bands): from 3 s (165 irreducible k-points) to 10 s (1,008 irreducible k-points) on 4 vCPUs (AMD EPYC), summing to 27 s.", "Together these used 53 vCPU-minutes."]}}